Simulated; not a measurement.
{"formula": "Ba3Ga3N5", "space_group": "C2/c", "property": "spin–orbit splittings at the band edges", "method": {"name": "r²SCAN with spin–orbit coupling", "program": "dft", "known_error": "In our tests on 11 semiconductors with no atom heavier than tellurium, r²SCAN's split-off energies were typically 5% under the measured ones (in Carrier and Wei, arXiv:cond-mat/0403409), while its gaps are usually too narrow, and its spin splittings have had only one test against measurement (Sakano et al., arXiv:1205.3005)."}, "notes": ["The bands, and so the gap, were made self-consistent with spin–orbit coupling, with no atom moved.", "The crystal has an inversion, which with time reversal keeps every level twofold, so no band's spins are split.", "Coordinates of k are in the reciprocal axes of the conventional cell.", "The remaining notes are on the crystal's structure and ground state.", "The gap in r²SCAN is typically 20 to 30% too narrow, by our tests."], "caution": "The crystal's structure or ground state is in some doubt; see the notes after the results.", "values": {"r²SCAN_gap_without_the_coupling_eV": 1.93, "r²SCAN_gap_with_the_coupling_eV": 1.93, "valence_top_at": "zone-boundary point k = (1, 0, 0)", "conduction_bottom_at": "Γ", "valence_spin_splitting_meV": 0, "valence_spin_splitting_coefficient_α_eV_Å": 0, "conduction_spin_splitting_meV": 0, "conduction_spin_splitting_coefficient_α_eV_Å": 0}, "structure": {"cell": {"a": 16.783, "b": 8.334, "c": 11.65, "beta": 109.8}, "sites": [["Ba", "4e", 0, 0.1554, 0.25], ["Ba", "4e", 0, 0.6617, 0.25], ["Ba", "8f", 0.189, 0.4098, 0.3842], ["Ba", "8f", 0.206, 0.1248, 0.8374], ["Ga", "8f", 0.0793, 0.0675, 0.9983], ["Ga", "8f", 0.0796, 0.4356, 0.0568], ["Ga", "8f", 0.0977, 0.2449, 0.5496], ["N", "8f", 0.0302, 0.3987, 0.421], ["N", "8f", 0.0446, 0.0743, 0.617], ["N", "8f", 0.137, 0.2682, 0.0032], ["N", "8f", 0.1514, 0.1032, 0.4612], ["N", "8f", 0.1564, 0.4078, 0.6734]], "relaxed_in": "r²SCAN", "starting_structure": "a measured one from the Crystallography Open Database"}, "ground_state": {"method": "r²SCAN", "program": "dft", "energy_above_hull_meV_per_atom": 8, "magnetic_order": "none"}, "notes_on_the_results": {"notes": ["Without the coupling, neither edge is a threefold level that lies clear of the other bands, so no split-off energy is given.", "The remaining notes are on the crystal's structure and ground state.", "Learned potentials relaxed some other structures of this formula and put them higher, and DFT didn't calculate them, so one may still be lower."]}, "run_times": {"this_property": ["r²SCAN+SOC single point with band energies (44 atoms, 15 k-points, with a search for the band edges): 74 min on 16 vCPUs (AMD EPYC)."]}}